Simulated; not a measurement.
{"formula": "HfCrMn", "space_group": "Imma", "property": "Bader charges", "method": {"name": "r²SCAN, with Bader's analysis of the density", "program": "our DFT code", "known_error": "In our tests on over 100 crystals, our DFT code's and VASP's mean charges of an element differed by 0.01 e in the median, and by about 0.3 e at most, in perchlorates, where our DFT code's match a calculation with all the electrons."}, "notes": ["A Bader charge is not an oxidation state: in a salt it's usually smaller, and in an alloy it also counts how the atoms share the space.", "Our own script averages the atoms' charges, and gives any maximum of the density on a bond between two like atoms of a non-metal or metalloid to those atoms.", "Electrons between the atoms, as in an electride, count as an atom's unless the density has a maximum there.", "The values leave out spin–orbit coupling.", "The remaining notes are on the crystal's structure and ground state.", "r²SCAN puts the magnetic metals Cr, Fe and Co too low in energy beside many of their compounds, so one that has been made can seem unstable, most of all where that element is among its competing phases.", "r²SCAN can give a metal moments that are too large, or that the real one lacks, and can choose the wrong order.", "r²SCAN's large moments on Cr made several metals' volumes over 5% too large in our tests."], "values": {"mean_charges_e": {"Hf": 1.15, "Cr": -0.39, "Mn": -0.76}, "mean_basin_volumes_Å3": {"Hf": 15.7, "Cr": 15.4, "Mn": 16.4}}, "structure": {"cell": {"a": 5.276, "b": 5.169, "c": 6.977}, "sites": [["Hf", "4e", 0, 0.25, 0.6254], ["Cr", "4c", 0.25, 0.25, 0.25], ["Mn", "4a", 0, 0, 0]], "relaxed_in": "r²SCAN", "starting_structure": "a calculated one from the Open Quantum Materials Database"}, "ground_state": {"method": "r²SCAN", "program": "our DFT code", "energy_above_hull_meV_per_atom": 38, "magnetic_order": "ferrimagnetic"}, "run_times": {"this_property": ["Our DFT code, r²SCAN single point with Bader charges (6 atoms, 10×10×10 k-mesh, spin-polarised): 39 s on 16 vCPUs (AMD EPYC)."]}}